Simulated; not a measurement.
{"formula": "Sr3Os2O10", "space_group": "C2/m", "property": "electric field gradients and quadrupole couplings", "method": {"name": "r²SCAN", "program": "dft", "known_error": "These runs use's own PAW data, which differ from the ground state's."}, "notes": ["The gradients are for atoms at rest. Vzz is the tensor's principal value of largest size. A coupling is the size of eQVzz/h, for the isotope's tabulated quadrupole moment Q (Stone, IAEA, INDC(NDS)-0833, 2021). A site's number counts its element's sites in the structure's order.", "Spin–orbit coupling is left out, which can move the gradients at and beside Os. In our tests it moved some heavy elements' by next to nothing, and Bi's in Bi₂Se₃ by over half.", "We haven't compared a gradient at Os with measurement, so the known error doesn't cover it."], "caution": "Some of these results are doubtful; see the notes after them.", "structure": {"cell": {"a": 8.076, "b": 7.977, "c": 7.11, "beta": 115.01}, "sites": [["Sr", "2a", 0, 0, 0], ["Sr", "4h", 0, 0.2592, 0.5], ["Os", "4i", 0.3545, 0, 0.812], ["O", "4i", 0.1054, 0, 0.7203], ["O", "4i", 0.3147, 0, 0.528], ["O", "4i", 0.3619, 0, 0.09], ["O", "8j", 0.1189, 0.2769, 0.1949]], "relaxed_in": "r²SCAN", "starting_structure": "a guess, made by putting other elements into another crystal's structure, and relaxing or resizing it with learned potentials"}, "values": {"sites": {"Sr1": {"Vzz_1e21_V_per_m2": 6.93, "asymmetry": 0.56, "isotope": "87Sr", "quadrupole_coupling_size_MHz": 51.1, "highest_NQR_line_MHz": 8.3}, "Sr2": {"Vzz_1e21_V_per_m2": -9.79, "asymmetry": 0.6, "isotope": "87Sr", "quadrupole_coupling_size_MHz": 72.2, "highest_NQR_line_MHz": 11.7}, "Os": {"Vzz_1e21_V_per_m2": 18.1, "asymmetry": 0.68, "Vzz_axis": "towards a neighbouring O", "isotope": "189Os", "quadrupole_coupling_size_MHz": 376, "highest_NQR_line_MHz": 202}, "O1": {"Vzz_1e21_V_per_m2": -8.32, "asymmetry": 0.67, "isotope": "17O", "quadrupole_coupling_size_MHz": 5.15, "highest_NQR_line_MHz": 1.44}, "O2": {"Vzz_1e21_V_per_m2": 7.28, "asymmetry": 0.03, "isotope": "17O", "quadrupole_coupling_size_MHz": 4.5, "highest_NQR_line_MHz": 1.35}, "O3": {"Vzz_1e21_V_per_m2": -4.02, "asymmetry": 0.87, "isotope": "17O", "quadrupole_coupling_size_MHz": 2.49, "highest_NQR_line_MHz": 0.672}, "O4": {"Vzz_1e21_V_per_m2": 4.48, "asymmetry": 0.68, "isotope": "17O", "quadrupole_coupling_size_MHz": 2.77, "highest_NQR_line_MHz": 0.773}}}, "ground_state": {"method": "r²SCAN", "program": "dft", "energy_above_hull_meV_per_atom": 0, "magnetic_order": "none"}, "notes_on_the_results": {"notes": ["By Löwdin's projections in the DFT code, Os's d orbitals hold 5.53 electrons, and dxy + dx²−y² − (dxz + dyz)/2 − dz² is −0.18, with z along the axis of Vzz. These counts move charge from anions to cations, so they compare only between sites with like neighbours, and to about 0.03 electron. A positive imbalance makes Vzz more positive, but uneven p orbitals, which aren't counted, often outweigh it.", "Where the asymmetry is near 1, Vzz's sign and axis say little.", "The remaining notes are on the crystal's structure and ground state.", "At its size, the gap in r²SCAN is typically 20 to 40% too narrow, by our tests, and can be under half the real one."]}, "run_times": {"this_property": ["r²SCAN single point with electric field gradients (15 atoms, 192 k-points): 31 s on 4 vCPUs (Intel Xeon).", "r²SCAN single point (15 atoms, 192 k-points): 13 s on 16 vCPUs (Intel Xeon).", "Together these used 5.5 vCPU-minutes."]}}